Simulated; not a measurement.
{"formula": "C6H5N3OS", "space_group": "P2_1", "property": "electric field gradients and quadrupole couplings", "method": {"name": "r²SCAN+rVV10", "program": "dft", "known_error": "In our tests on 74 crystals, 83 quadrupole couplings of various elements lay typically 10% from the measured ones, and within 25% four times in five, though small ones can be far off."}, "notes": ["The gradients are for atoms at rest. Vzz is the tensor's principal value of largest size. A coupling is the size of eQVzz/h, for the isotope's tabulated quadrupole moment Q (Stone, IAEA, INDC(NDS)-0833, 2021). A site's number counts its element's sites in the structure's order.", "Our tests had no ²H, and no ¹⁴N in a molecule. Where water or a CH₃, NH₃ or NH₄ group turns, a measured coupling is an average, and can be far smaller.", "The remaining notes are on the crystal's structure and ground state.", "In a crystal of molecules, the gap in r²SCAN+rVV10 was typically 35 to 45% narrower than by G₀W₀ in our tests."], "caution": "Some of these results are doubtful; see the notes after them.", "structure": {"cell": {"a": 7.762, "b": 3.676, "c": 11.362, "beta": 97.47}, "sites": [["C", "2a", 0.0006, 0, 0.3428], ["C", "2a", 0.181, 0.13, 0.3609], ["C", "2a", 0.204, 0.9296, 0.1514], ["C", "2a", 0.2721, 0.0797, 0.2607], ["C", "2a", 0.4324, 0.8435, 0.6641], ["C", "2a", 0.4627, 0.0837, 0.1347], ["H", "2a", 0.0706, 0.5248, 0.5809], ["H", "2a", 0.3294, 0.9609, 0.7085], ["H", "2a", 0.3788, 0.6406, 0.5997], ["H", "2a", 0.417, 0.6372, 0.901], ["H", "2a", 0.4949, 0.0531, 0.6174], ["O", "2a", 0.2417, 0.2752, 0.4559], ["N", "2a", 0.0854, 0.3584, 0.7516], ["N", "2a", 0.3231, 0.9328, 0.0738], ["N", "2a", 0.4394, 0.1775, 0.2465], ["S", "2a", -0.0077, 0.7845, 0.1234]], "relaxed_in": "r²SCAN+rVV10", "starting_structure": "a measured one from the Crystallography Open Database"}, "values": {"sites": {"C1": {"Vzz_1e21_V_per_m2": 2.87, "asymmetry": 0.71}, "C2": {"Vzz_1e21_V_per_m2": 3.47, "asymmetry": 0.2}, "C3": {"Vzz_1e21_V_per_m2": -1.25, "asymmetry": 0.8}, "C4": {"Vzz_1e21_V_per_m2": -2.03, "asymmetry": 0.68}, "C5": {"Vzz_1e21_V_per_m2": 4.23, "asymmetry": 0.02}, "C6": {"Vzz_1e21_V_per_m2": -2.68, "asymmetry": 0.39}, "H1": {"Vzz_1e21_V_per_m2": 2.6, "asymmetry": 0.08, "isotope": "2H", "quadrupole_coupling_size_MHz": 0.18, "highest_NQR_line_MHz": 0.138}, "H2": {"Vzz_1e21_V_per_m2": 2.69, "asymmetry": 0.09, "isotope": "2H", "quadrupole_coupling_size_MHz": 0.186, "highest_NQR_line_MHz": 0.144}, "H3": {"Vzz_1e21_V_per_m2": 2.65, "asymmetry": 0.08, "isotope": "2H", "quadrupole_coupling_size_MHz": 0.183, "highest_NQR_line_MHz": 0.141}, "H4": {"Vzz_1e21_V_per_m2": 2.71, "asymmetry": 0.1, "isotope": "2H", "quadrupole_coupling_size_MHz": 0.187, "highest_NQR_line_MHz": 0.145}, "H5": {"Vzz_1e21_V_per_m2": 2.81, "asymmetry": 0.07, "isotope": "2H", "quadrupole_coupling_size_MHz": 0.194, "highest_NQR_line_MHz": 0.149}, "O": {"Vzz_1e21_V_per_m2": -16.4, "asymmetry": 0.13, "isotope": "17O", "quadrupole_coupling_size_MHz": 10.1, "highest_NQR_line_MHz": 3.03}, "N1": {"Vzz_1e21_V_per_m2": -9.41, "asymmetry": 0.07, "Vzz_axis": "at 49° to its shortest bond (to C)", "isotope": "14N", "quadrupole_coupling_size_MHz": 4.65, "highest_NQR_line_MHz": 3.57}, "N2": {"Vzz_1e21_V_per_m2": -7.69, "asymmetry": 0.27, "Vzz_axis": "at 50° to its shortest bond (to C)", "isotope": "14N", "quadrupole_coupling_size_MHz": 3.8, "highest_NQR_line_MHz": 3.1}, "N3": {"Vzz_1e21_V_per_m2": -4.91, "asymmetry": 0.18, "Vzz_axis": "at 90° to its shortest bond (to C)", "isotope": "14N", "quadrupole_coupling_size_MHz": 2.43, "highest_NQR_line_MHz": 1.93}, "S": {"Vzz_1e21_V_per_m2": 21.1, "asymmetry": 0.67, "isotope": "33S", "quadrupole_coupling_size_MHz": 35.4, "highest_NQR_line_MHz": 19.0}}}, "ground_state": {"method": "r²SCAN+rVV10", "program": "dft", "energy_above_hull_meV_per_atom": 270, "magnetic_order": "none"}, "notes_on_the_results": {"notes": ["By Löwdin's projections, N1's p orbital along the axis of Vzz holds 1.61 electrons, and the two across it 1.16 each on average; N2's p orbital along the axis of Vzz holds 1.58 electrons, and the two across it 1.17 each on average; N3's p orbital along the axis of Vzz holds 1.45 electrons, and the two across it 1.20 each on average. These counts move charge from anions to cations, so they compare only between sites with like neighbours, and to about 0.03 electron. In our tests such counts followed large changes of a gradient, but not always those of about 10%.", "Where the asymmetry is near 1, Vzz's sign and axis say little.", "The remaining notes are on the crystal's structure and ground state.", "Its volume ends 8% smaller than in the measured structure from which it began. The calculation leaves out thermal and zero-point expansion."]}, "run_times": {"this_property": ["r²SCAN+rVV10 single point with electric field gradients (32 atoms, 120 k-points): 12 s on 16 vCPUs (Intel Xeon).", "r²SCAN+rVV10 single point (32 atoms, 120 k-points): 21 s on 16 vCPUs (AMD EPYC).", "Together these used 8.8 vCPU-minutes."]}}